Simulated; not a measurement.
{"formula": "C6H18O8P2Zn", "space_group": "C2/c", "property": "Bader charges", "method": {"name": "r²SCAN+rVV10, with Bader's analysis of the density", "program": "our DFT code", "known_error": "In our tests on over 100 crystals, our DFT code's and VASP's mean charges of an element differed by 0.01 e in the median, and by about 0.3 e at most, in perchlorates, where our DFT code's match a calculation with all the electrons."}, "notes": ["Sites are numbered by element in the order of the structure's list, and are given only where an element's atoms differ by 0.05 e or more.", "A Bader charge is not an oxidation state: in a salt it's usually smaller, and in an alloy it also counts how the atoms share the space.", "Our own script averages the atoms' charges, and gives any maximum of the density on a bond between two like atoms of a non-metal or metalloid to those atoms.", "The remaining notes are on the crystal's structure and ground state.", "The gap in r²SCAN+rVV10 is typically 20 to 30% too narrow, by our tests."], "caution": "The crystal's structure or ground state is in some doubt; see the notes after the results.", "structure": {"cell": {"a": 19.58, "b": 8.103, "c": 8.14, "beta": 101.23}, "sites": [["Zn", "4e", 0, 0.0568, 0.25], ["H", "8f", 0.0394, 0.3169, 0.5225], ["H", "8f", 0.0844, 0.3799, 0.6942], ["H", "8f", 0.0903, 0.4694, 0.9871], ["H", "8f", 0.136, 0.2411, 0.3542], ["H", "8f", 0.1667, 0.0157, 0.1701], ["H", "8f", 0.1835, 0.3841, 0.2593], ["H", "8f", 0.2122, 0.1592, 0.0681], ["H", "8f", 0.2075, 0.2709, 0.6378], ["H", "8f", 0.2459, 0.0716, 0.438], ["C", "8f", 0.1693, 0.1459, 0.1359], ["C", "8f", 0.1806, 0.2534, 0.2929], ["C", "8f", 0.2464, 0.2052, 0.4165], ["P", "8f", 0.0904, 0.1909, 0.991], ["O", "8f", 0.0291, 0.1977, 0.0826], ["O", "8f", 0.0811, 0.0697, 0.8468], ["O", "8f", 0.0806, 0.3811, 0.5727], ["O", "8f", 0.0984, 0.3668, 0.9151]], "relaxed_in": "r²SCAN+rVV10", "starting_structure": "a measured one from the Crystallography Open Database"}, "values": {"mean_charges_e": {"Zn": 1.42, "H": 0.23, "C": -0.21, "P": 3.65, "O": -1.45}, "charges_of_unlike_sites_e": {"H1": 0.64, "H2": 0.64, "H3": 0.68, "H4": 0.03, "H5": 0.07, "H6": 0.0, "H7": 0.03, "H8": 0.01, "H9": -0.01, "C1": -0.71, "C2": 0.03, "C3": 0.03, "O1": -1.52, "O2": -1.52, "O3": -1.26, "O4": -1.49}, "mean_basin_volumes_Å3": {"Zn": 10.8, "H": 5.3, "C": 9.1, "P": 3.5, "O": 18.0}}, "ground_state": {"method": "r²SCAN+rVV10", "program": "our DFT code", "energy_above_hull_meV_per_atom": 42, "magnetic_order": "none"}, "notes_on_the_results": {"notes": ["The remaining notes are on the crystal's structure and ground state.", "Its volume ends 6% smaller than in the measured structure from which it began."]}, "run_times": {"this_property": ["Our DFT code, r²SCAN+rVV10 single point with Bader charges (70 atoms, 75 k-points): 36 s on 16 vCPUs (AMD EPYC)."]}}